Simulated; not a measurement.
{"formula": "C10H14CrN2NaO8", "space_group": "C2/c", "property": "orbital make-up of the electronic states", "method": {"name": "r²SCAN+rVV10, with Löwdin's projections of the states", "program": "our DFT code", "known_error": "In our tests on 61 crystals, our DFT code and VASP agreed within 0.05 eV on a centre and 1 point on a share nine times in ten, but another choice of orbitals often changes a share by 10 to 60% of itself, and typically moves a centre by 0.1 eV, or by 0.3 for an early metal's d and 0.7 for a metal's p."}, "notes": ["Our DFT code projects the states on free atoms' orbitals, made orthogonal by Löwdin's method, and our own script averages over energy, so counts and shares are approximate.", "A shell's centre is the mean energy of the middle 80% of its filled states, over all its element's atoms, and its marks are the means around their 10% and 90% points. Its count includes its share of the bonds, so a formally empty shell has one too.", "Energies are from the valence-band top, and states are counted down to −12 eV. A shell may have gaps between its marks, so its centre is a mean and needn't be a level. Weight in a distant band can pull a mark far out, and the centre too.", "The shares of the highest filled and the lowest empty state are means over any states that are degenerate with them. Those within 0.3 eV can differ, since a flatter band nearby can outweigh that state.", "The rest of the states lies in shells that aren't named, such as most elements' outer s, or in no orbital, as between the atoms. Most metals' empty p shells aren't projected on, so their neighbours' counts and shares take in part of that weight.", "The remaining notes are on the crystal's structure and ground state.", "Without a U, the gap in r²SCAN+rVV10 of a compound with moments on an open d shell can be several times too narrow.", "r²SCAN+rVV10 can choose the wrong magnetic order, or give one to a crystal that really has none."], "caution": "Some of these results are doubtful; see the notes after them.", "structure": {"cell": {"a": 16.426, "b": 6.09, "c": 13.569, "beta": 113.23}, "sites": [["Na", "4e", 0, 0.4761, 0.25], ["Cr", "4a", 0, 0, 0], ["C", "8f", 0.108, 0.2009, 0.6894], ["C", "8f", 0.1134, 0.1531, 0.4096], ["C", "8f", 0.1456, 0.3169, 0.096], ["C", "8f", 0.166, 0.0292, 0.9835], ["C", "8f", 0.1739, 0.0604, 0.6645], ["O", "8f", 0.0274, 0.2064, 0.6191], ["O", "8f", 0.0404, 0.2099, 0.4177], ["O", "8f", 0.1335, 0.308, 0.7732], ["O", "8f", 0.1391, 0.2342, 0.3439], ["N", "8f", 0.1326, 0.0808, 0.0676], ["H", "8f", 0.1042, 0.4142, 0.0269], ["H", "8f", 0.1264, 0.3475, 0.1628], ["H", "8f", 0.157, 0.173, 0.9321], ["H", "8f", 0.2084, 0.0431, 0.2339], ["H", "8f", 0.2154, 0.359, 0.1197], ["H", "8f", 0.2366, 0.0115, 0.5193], ["H", "8f", 0.2239, 0.1672, 0.655]], "relaxed_in": "r²SCAN+rVV10", "starting_structure": "a measured one from the Crystallography Open Database"}, "values": {"filled_shells": {"Cr 3d": {"electrons_per_atom": 4.2, "centre_eV": -1.72, "lower_mark_eV": -6.4, "upper_mark_eV": -0.1}, "C 2p": {"electrons_per_atom": 2.5, "centre_eV": -5.93, "lower_mark_eV": -9.0, "upper_mark_eV": -2.9}, "O 2p": {"electrons_per_atom": 4.7, "centre_eV": -3.74, "lower_mark_eV": -7.7, "upper_mark_eV": -1.3}, "N 2p": {"electrons_per_atom": 3.3, "centre_eV": -5.33, "lower_mark_eV": -8.6, "upper_mark_eV": -1.7}, "H 1s": {"electrons_per_atom": 0.7, "centre_eV": -5.72, "lower_mark_eV": -10.0, "upper_mark_eV": -3.0}}, "shares_within_0.3_eV_of_the_valence_band_top_percent": {"Cr 3d": 66, "O 2p": 28, "C 2p": 3, "the rest": 2}, "shares_within_0.3_eV_of_the_conduction_band_bottom_percent": {"Cr 3d": 77, "O 2p": 6, "C 2p": 5, "N 2p": 5, "H 1s": 2, "the rest": 5}, "shares_of_the_highest_filled_state_percent": {"Cr 3d": 66, "O 2p": 29, "C 2p": 2, "the rest": 2}, "shares_of_the_lowest_empty_state_percent": {"Cr 3d": 77, "C 2p": 10, "O 2p": 6, "H 1s": 3, "the rest": 4}, "other_spins_edge_below_the_valence_band_top_eV": 0.92, "other_spins_edge_above_the_conduction_band_bottom_eV": 0.07, "top_and_bottom_have_opposite_spins": true}, "ground_state": {"method": "r²SCAN+rVV10", "program": "our DFT code", "energy_above_hull_meV_per_atom": 155, "magnetic_order": "ferromagnetic", "kind_of_order_is_decided_in_this_method": false}, "notes_on_the_results": {"notes": ["What a shell has below the lowest energy that is counted, as in the 2s bands of N, O and F, is left out, so its count can be short. That limit may run through a band here, so the marks and centres of H 1s may depend on it.", "The remaining notes are on the crystal's structure and ground state.", "Its volume ends 6% smaller than in the measured structure from which it began. The calculation leaves out thermal and zero-point expansion.", "The magnetic order is undecided, since the lowest states are too close to rank with confidence."]}, "run_times": {"this_property": ["Our DFT code, r²SCAN+rVV10 single point with density of states (72 atoms, 5×5×5 k-mesh, 10×10×10 k-mesh for the density of states, spin-polarised): 11 min on 16 vCPUs (AMD EPYC)."]}}